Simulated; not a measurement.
{"formula": "C8H18BrNO2SZn", "space_group": "P-1", "property": "refractive index and optical absorption", "method": {"name": "r²SCAN+rVV10 by independent particles, moved to HSE06's gap, without excitons, local fields, phonons or spin–orbit coupling", "program": "dft", "known_error": "In our tests on three crystals of molecules or rare-gas atoms the refractive index was 6 to 9% too high, partly because their relaxed cells are denser than the measured ones."}, "notes": ["The onsets rest on HSE06's gap, which is too narrow in such crystals, and leave out excitons, which lower a real edge and so take back much of that error, or reverse it. In our two tests, that gap lay 0.3 and 0.4 eV above the measured edge of absorption.", "Coordinates of k are in the reciprocal axes of the conventional cell.", "The remaining notes are on the crystal's structure and ground state.", "In a crystal of molecules, the gap in r²SCAN+rVV10 was typically 35 to 45% narrower than by G₀W₀ in our tests."], "values": {"refractive_index_at_long_wavelengths": 1.61, "electronic_permittivity": 2.6, "refractive_index_at_589_nm": 1.63, "refractive_index_at_589_nm_by_polarisation": {"at 5° from a": 1.6, "at 28° from b": 1.64, "at 40° from c": 1.67}, "birefringence_at_long_wavelengths": 0.062, "birefringence_at_589_nm": 0.069, "abbe_number": 42, "onset_of_direct_absorption_at_1_per_μm_eV": 5.58, "onset_above_band_gap_eV": 0.02, "onset_of_direct_absorption_at_10_per_μm_eV": 5.74, "direct_absorption_at_589_nm_per_μm": 0, "efficiency_of_an_ideal_solar_cell_0.5_μm_thick_by_direct_absorption_percent": 0.0}, "structure": {"cell": {"a": 7.856, "b": 9.577, "c": 9.791, "alpha": 104.14, "beta": 97.7, "gamma": 106.46}, "sites": [["N", "2i", 0.1247, 0.3337, 0.1977], ["H", "2i", 0.0344, 0.895, 0.8582], ["H", "2i", 0.0564, 0.1663, 0.0024], ["H", "2i", 0.1596, 0.6878, 0.0139], ["H", "2i", 0.177, 0.0598, 0.3544], ["H", "2i", 0.2055, 0.4241, 0.0367], ["H", "2i", 0.2504, 0.7483, 0.8734], ["H", "2i", 0.2423, 0.4863, 0.5506], ["H", "2i", 0.2763, 0.8833, 0.0424], ["H", "2i", 0.2581, 0.2332, 0.4988], ["H", "2i", 0.306, 0.5454, 0.2121], ["H", "2i", 0.3714, 0.5431, 0.4242], ["H", "2i", 0.3881, 0.2543, 0.071], ["H", "2i", 0.4176, 0.1416, 0.4353], ["H", "2i", 0.4013, 0.2482, 0.7648], ["H", "2i", 0.4252, 0.0839, 0.8099], ["H", "2i", 0.4454, 0.8438, 0.3107], ["H", "2i", 0.4908, 0.3735, 0.2493], ["H", "2i", 0.4657, 0.5574, 0.8981], ["Zn", "2i", 0.126, 0.6728, 0.4599], ["C", "2i", 0.0078, 0.8027, 0.9078], ["C", "2i", 0.1088, 0.3695, 0.3357], ["C", "2i", 0.1847, 0.7784, 0.9623], ["C", "2i", 0.2354, 0.505, 0.4446], ["C", "2i", 0.2665, 0.4274, 0.1451], ["C", "2i", 0.2802, 0.1258, 0.4528], ["C", "2i", 0.4294, 0.3714, 0.1416], ["C", "2i", 0.4275, 0.1411, 0.7263], ["O", "2i", 0.0255, 0.719, 0.6335], ["O", "2i", 0.311, 0.8831, 0.5211], ["S", "2i", 0.2445, 0.0182, 0.578], ["Br", "2i", 0.0709, 0.3167, 0.7452]], "relaxed_in": "r²SCAN+rVV10", "starting_structure": "a measured one from the Crystallography Open Database"}, "ground_state": {"method": "r²SCAN+rVV10", "program": "dft", "energy_above_hull_meV_per_atom": 166, "magnetic_order": "none"}, "notes_on_the_results": {"notes": ["Every transition is moved up by 0.95 eV, which makes the least direct gap 5.57 eV, as in HSE06. That is also its band gap, to within 0.02 eV.", "The transition across r²SCAN+rVV10's least direct gap, at a point near k = (0.12, 0, 0), is weak: its Kane energy 2|p|²/m is 0.37 eV, as a mean over polarisations. The first transition at that point whose mean Kane energy is 1 eV or more lies 0.44 eV higher.", "Some polarisation reaches 1 per μm at 5.57 eV, and at 5.89 eV all of them do, a spread of 0.32 eV. The first polarisation lies at 32° from b and the last perpendicular to the bc plane, 84° apart.", "Up to 13 eV, the mean ε₂, smoothed by 0.1 eV, has peaks of 1.2 at 6.0 eV and 3.1 at 12.4 eV."]}, "run_times": {"this_property": ["HSE06 single point with band energies (64 atoms, 12 k-points, bands at 8 k-points): 34 s on 32 vCPUs (Intel Xeon).", "r²SCAN+rVV10 single point with independent-particle optics (64 atoms, 36 k-points, 251 bands, k·p interpolation between the k-points): 42 s on 16 vCPUs (AMD EPYC).", "r²SCAN+rVV10 single point with independent-particle optics (64 atoms, 36 k-points, 1 k-point for the optics, 106 empty bands): 30 s on 16 vCPUs (AMD EPYC).", "Together these used 37 vCPU-minutes."]}}